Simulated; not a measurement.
{"formula": "DyBi2O4Cl", "space_group": "P4/mmm", "property": "large polarons", "method": {"name": "r²SCAN, by Fröhlich's model and Feynman's solution of it, from the band masses, the Born charges and the vibrations at Γ", "program": "our DFT code", "known_error": "In our tests on six simple semiconductors and halides, the electrons' coupling lay within 20% of the value that follows from measurements in five (listed by Devreese, arXiv:cond-mat/0004497) and was half of it in CuCl (whose measured phonon we took from memory), and holes, edges of d or f bands and compounds of Pb, Bi or Po weren't tested; none of those tests used our PAW files with 4f in the core."}, "notes": ["Spin–orbit coupling is left out. Where an edge is made of the levels of Bi, other than s levels, it can change that carrier's mass severalfold, and the other values change with the mass.", "With 4f held in the core, the band edges are those of the other electrons, and the real crystal may have a 4f level between them.", "Masses are in electron masses, at the polar phonons' energy from each band edge, and α is the Fröhlich coupling. The model leaves out short-range forces, which can trap a carrier whatever its α.", "The remaining notes are on the crystal's structure and ground state.", "Dy is calculated as trivalent, with its 4f electrons held in the core, so their moment and levels are left out. Its PAW file is pslibrary's, regenerated with an added f projector that was set by agreement with VASP.", "The gap in r²SCAN is typically 20 to 30% too narrow, by our tests.", "With spin–orbit coupling a gap in r²SCAN is usually too narrow, so it needn't be nearer the real one than the gap without.", "The ground state's values with spin–orbit coupling are our DFT code's without it, plus the changes that VASP finds in r²SCAN, since our DFT code can't add it with our PAW files that hold 4f electrons in the core."], "caution": "The crystal's structure or ground state is in some doubt; see the notes after the results.", "values": {"electron_frohlich_coupling": 1.47, "electron_polaron_binding_meV": 71, "electron_polaron_mass_m_e": 0.38, "hole_frohlich_coupling": 2.92, "hole_polaron_binding_meV": 144, "hole_polaron_mass_m_e": 2.1, "mean_longitudinal_polar_phonon_meV": 47}, "structure": {"cell": {"a": 3.858, "c": 8.976}, "sites": [["Dy", "1a", 0, 0, 0], ["Bi", "2h", 0.5, 0.5, 0.2771], ["O", "4i", 0, 0.5, 0.1534], ["Cl", "1b", 0, 0, 0.5]], "relaxed_in": "r²SCAN", "starting_structure": "a measured one from the Crystallography Open Database"}, "ground_state": {"method": "r²SCAN", "program": "our DFT code", "energy_above_hull_meV_per_atom": 0, "magnetic_order_without_4f_moments": "none"}, "notes_on_the_results": {"notes": ["ε∞ is 5.09 and ε₀ is 24.2, and 1/ε∞ − 1/ε₀, as a mean over directions, is 0.155. The longitudinal polar modes that screen most lie between 17 and 68 meV. One mean stands for them only roughly.", "Electrons, at Γ: the conductivity mass is 0.28, and α uses ⟨√m⟩² = 0.29. Summed over the polar modes, α is 1.47, and with a mean phonon of 47 meV the length √(ħ/2mω) is 16.7 Å. The polaron is bound by 70.6 meV, and its mass is 0.38.", "Holes, at R: the conductivity mass is 0.98, and α uses ⟨√m⟩² = 1.2. Summed over the polar modes, α is 2.92, and with a mean phonon of 47 meV the length √(ħ/2mω) is 8.3 Å. The polaron is bound by 144 meV, and its mass is 2.1. With the band's anisotropy, the coupling is taken to add to the polaron's mass as α = 3.43 would in a round band. By direction and band, the masses run from about 0.51 to 3.7 or more, so one mass stands for them only roughly.", "The remaining notes are on the crystal's structure and ground state.", "The ground state's band edges weren't searched for again with spin–orbit coupling, so its gap with that may be too wide."]}, "run_times": {"this_property": ["Our DFT code, r²SCAN DFPT Γ-point phonons, permittivity and Born charges with their ground state (8 atoms, 100 k-points, 400-point k-mesh for the field's response in a reduced basis, 1,176-point k-mesh for the sum of the electric susceptibility): 96 s on 16 vCPUs (AMD EPYC).", "Our DFT code, r²SCAN single point with band energies, 4 runs (8 atoms, 72 k-points): from 6 s (bands at 11 k-points) to 8 s (bands at 56 k-points) on 4 vCPUs (AMD EPYC), summing to 28 s.", "Together these used 27 vCPU-minutes."]}}